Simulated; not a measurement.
{"formula": "VH2P3O10", "space_group": "P2_1/c", "property": "relaxed structure and formation energy", "method": {"name": "r²SCAN+U (U = 1 eV on V)", "program": "dft", "known_error": "On oxides and halides with a U in our tests, it missed measured formation enthalpies by 0.03 eV per atom and volumes by 1% on average. Its competing phases and elements may have used any of our builds. Put on one zero, their energies agreed within 0.13 meV per atom in nine of ten, but about one magnetic run in fifty ended in another state."}, "notes": ["The hull is built from a list of measured and predicted phases of these elements, in the same method. Most of those were relaxed by a learned potential and then loosely by DFT, which in a few left the potential's cell as it was.", "The energies of the metals with a U, and of O₂, F₂ and Cl₂, each have a shift that is fitted to measured formation enthalpies.", "A label such as H1 counts that element's sites, in the structure's order.", "The formation energy is relative to V's fitted energy, H₂ molecules, black P (measured enthalpies usually start from red P or else from white P, which lies higher) and O₂'s fitted energy.", "Our list of phases has no other structure of this formula, so none was compared.", "In our tests on oxides, the gap in r²SCAN with a U missed measured ones by 0.5 eV on average, and was about as often too wide as too narrow.", "r²SCAN+U can choose the wrong magnetic order, or give one to a crystal that really has none."], "caution": "Some of these results are doubtful; see the notes after them.", "values": {"formation_energy_eV_per_atom": -2.232, "energy_above_hull_meV_per_atom": 0, "band_gap_eV": 1.67, "gap_is_direct": true, "least_direct_gap_eV": 1.67, "density_g_per_cm3": 2.72, "volume_Å3_per_atom": 11.68, "magnetic_order": "ferromagnetic", "kind_of_order_is_decided_in_this_method": false, "net_moment_μB_per_formula_unit": 2.0, "dimensions_of_bonding": 3, "is_polar": false, "nearest_neighbours_Å": {"H–O": 0.98, "P–O": 1.49, "V–O": 1.95}, "neighbours": {"V": "6 O at 1.95 to 2.07 Å [VO₆ octahedron, angles 87 to 97°]", "H1": "1 O at 0.98 Å, facing 1 O at 1.92 Å (O–H···O 173°)", "H2": "1 O at 0.99 Å, facing 1 O at 1.69 Å (O–H···O 168°)", "P1, P2 and P3": "4 O at 1.49 to 1.62 Å", "O1, O2, O3, O7, O9 and O10": "1 P at 1.49 to 1.51 Å and 1 V at 1.95 to 2.07 Å (P–O–V 129 to 142°)", "O4 and O8": "1 H at 0.98 to 0.99 Å and 1 P at 1.55 Å", "O5 and O6": "2 P at 1.57 to 1.62 Å (134° apart)"}, "lowest_mixture_of_other_formulas": [{"formula": "VP3O9", "space_group": "Cc", "share_of_atoms": 0.406, "formation_energy_eV_per_atom": -2.471, "structure_is_from": "the Materials Project"}, {"formula": "VHP2O7", "space_group": "P2_1/c", "share_of_atoms": 0.344, "formation_energy_eV_per_atom": -2.337, "structure_is_by_analogy": true}, {"formula": "H3PO4", "space_group": "P2_1/c", "share_of_atoms": 0.25, "formation_energy_eV_per_atom": -1.684, "structure_is_from": "the Materials Project"}], "energy_above_that_mixture_meV_per_atom": -4}, "measured": ["Measured at an unlisted temperature: a = 7.378 Å, b = 8.786 Å, c = 12.372 Å and β = 112.74° (Izvestiya Akademii Nauk SSSR, Neorganicheskie Materialy 26, 1064, 1990; COD 1534825). The relaxed volume is 1.1% larger. In the measured cell, the relaxed fractional coordinates put every atom but H within 0.12 Å of its measured place, and every H within 0.37 Å. A measured place of H is often rough, above all where it was found with X-rays, which hardly see H and put it too near the atom that it is bonded to.", "Measured: volume 11.56 Å³/atom (diffraction)."], "structure": {"cell": {"a": 7.393, "b": 8.873, "c": 12.409, "beta": 113.28}, "sites": [["V", "4e", 0.25, 0.0716, 0.2086], ["H", "4e", 0.2452, 0.6812, 0.8874], ["H", "4e", 0.2191, 0.1432, 0.4424], ["P", "4e", 0.1455, 0.1083, 0.7934], ["P", "4e", 0.2112, 0.6191, 0.4782], ["P", "4e", 0.3509, 0.1094, 0.6329], ["O", "4e", 0.0086, 0.1396, 0.076], ["O", "4e", 0.0713, 0.5761, 0.7506], ["O", "4e", 0.2021, 0.2283, 0.3169], ["O", "4e", 0.2005, 0.0857, 0.5054], ["O", "4e", 0.2278, 0.0411, 0.7039], ["O", "4e", 0.2626, 0.0202, 0.9105], ["O", "4e", 0.3038, 0.5827, 0.6056], ["O", "4e", 0.3201, 0.7422, 0.9564], ["O", "4e", 0.3974, 0.2272, 0.1652], ["O", "4e", 0.4717, 0.5109, 0.8417]], "relaxed_in": "r²SCAN+U (U = 1 eV on V)", "before_relaxation": {"source": "a measured one from the Crystallography Open Database", "space_group": "P2_1/c", "cell": {"a": 7.378, "b": 8.786, "c": 12.372, "beta": 112.74}, "sites": [["V", "4e", 0.2443, 0.075, 0.2063], ["H", "4e", 0.247, 0.704, 0.906], ["H", "4e", 0.248, 0.135, 0.473], ["P", "4e", 0.1471, 0.1018, 0.7929], ["P", "4e", 0.2128, 0.6223, 0.4794], ["P", "4e", 0.3545, 0.1028, 0.6335], ["O", "4e", 0.0047, 0.1499, 0.075], ["O", "4e", 0.0672, 0.5659, 0.7498], ["O", "4e", 0.2004, 0.2335, 0.3153], ["O", "4e", 0.2113, 0.076, 0.5053], ["O", "4e", 0.2293, 0.033, 0.7035], ["O", "4e", 0.2646, 0.0139, 0.9101], ["O", "4e", 0.2962, 0.5789, 0.6052], ["O", "4e", 0.33, 0.74, 0.9629], ["O", "4e", 0.394, 0.2319, 0.1638], ["O", "4e", 0.4676, 0.5053, 0.8395]]}}, "notes_on_the_results": {"notes": ["DFT reaches this structure both by itself and after a learned potential has taken the relaxation's first steps. No distortion of lower symmetry was looked for, except any that an order of spins or orbitals brings, so the crystal may be unstable against one.", "The lowest orders that were compared lie within 1 meV per magnetic atom of each other, so in this method the crystal would order only below about 10 K, if at all, unless other pairs of spins couple more strongly.", "Through its 6 O, V shares corners with 6 P. Through its 4 O, P1 shares corners with 2 V and 2 P (P–O–P 134°). Through their 4 O, P2 and P3 each share corners with 2 V and 1 P (P–O–P 134°).", "The relaxed crystal is itself among the listed phases, one from the Materials Project, and the Materials Project or the COD lists a sample in its space group.", "The magnetic order is undecided, since the lowest states are too close to rank with confidence.", "The gap depends on the order: in r²SCAN+U and on the same k-points, another state, with opposed spins and no net moment, has a gap that is 0.05 eV wider.", "Occupations of the d shells' natural orbitals, out of 1 for each spin, with U = 1 eV on V: V, majority 0.99 × 2, 0.23, 0.20, 0.13 and minority 0.20, 0.18, 0.09, 0.07, 0.06.", "The electrons with a U may settle in several states, and this is the lowest that a search found in this cell.", "The band gap is direct, at Γ. Both edges of the gap belong to the majority spin. The conduction bands are as low at the zone-boundary point k = (0.5, 0, 0), to within 0.01 eV. Here k is in the reciprocal axes of the conventional cell."]}, "run_times": {"relaxation_and_ground_state": ["The learned potential PET-OMat, first guess at the structure, which DFT may not use (64 atoms): 16 s on 4 vCPUs (AMD EPYC).", "r²SCAN+U single point, 26 runs: from 9 s (64 atoms, 12 k-points, light settings) to 2.3 min (64 atoms, 60 k-points, spin-polarised) on 16 vCPUs (AMD EPYC), summing to 14 min.", "r²SCAN+U search for the lowest filling of the orbitals, 3 runs (64 atoms, 4 k-points, spin-polarised, light settings): 60 s to 9.8 min each on 4 vCPUs (AMD EPYC), summing to 19 min.", "r²SCAN+U relaxation, 2 runs (64 atoms, 12 k-points, spin-polarised, 11 steps): 59 to 83 s each on 16 vCPUs (AMD EPYC).", "r²SCAN+U single point with band energies, 2 runs (64 atoms, 60 k-points, spin-polarised): 68 s (bands at 23 k-points) and 81 s (bands at 47 k-points) on 16 vCPUs (AMD EPYC).", "Together these used 6.3 vCPU-hours."]}}